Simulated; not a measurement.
{"what": "The passage of one V atom through graphene with no defect.", "series": ["Metals through graphene with no defect (the metal changes)", "V through openings in graphene (the opening changes)", "V through sheets with no defect (the sheet changes)"], "method": "Plane-wave PAW DFT in our DFT code, with a smooth cutoff about 390 eV, Gaussian smearing of 0.05 eV, a dipole correction and a search for lower electronic states at each minimum and top. Structures, and every value that names no other method, are from r²SCAN+rVV10 on a shifted 2×2 k-mesh, at its own lattice constant. The values of HSE06+rVV10, rev-vdW-DF2, RPBE are single points at those structures, and not their own minima or saddles. HSE06's rVV10 has our DFT code's own fitted damping. RPBE has no dispersion. Each value under energies includes the change that r²SCAN+rVV10 gave on a shifted 4×4 k-mesh. The periodic cell is neutral, with one guest, and the sheet free-standing, with no substrate, metal film or field. Energies are static, with no zero-point or thermal terms, and with collinear spin and no spin–orbit coupling.", "search": "The learned potential PET-MAD-S 1.6 proposed the structures: it dropped the atom on up to ten spots of each face (or of one, where they're alike) and put it at 16 random places in the sheet, all within 2.3 Å of the cell's middle, and relaxed 7 ways through, of which 1 had its minima relaxed in DFT. The minima and tops given here were then relaxed in r²SCAN+rVV10, with every atom free and the cell fixed, the tops by a climbing elastic band. The atom was also dropped on any of the usual sites that those lacked in r²SCAN+rVV10 itself. The path is the lowest over all those hops, which may be joined through copies by symmetry. Hops that looked far lower than the highest weren't climbed. No path was tried on which the atom stays behind in place of one of the sheet's, so a lower route may exist.", "lab_check": "The barriers are unchecked, as we found no measured one for a metal's passage through a known opening. Against related measurements, mostly on supported sheets or bulk crystals, r²SCAN+rVV10 missed two of our marks. Taking a top under the free atom's energy plus 0.3 eV as passable, it gave 4 of 5 reported outcomes (3 of them inferred with DFT's help), but not the only one that was blocked, Au at bilayer silica. For K on graphene it gave a binding 46% (0.46 eV) stronger, and a height just over 7% lower, than those on graphite, against marks of 25% and 7%. It met our marks on 6 bond lengths in graphene's holes (1.2% off on average; 4 are EXAFS fits of N-doped carbon powders) and on adatoms' sites and magnetism (5 of 6 right, but not Co's site).", "known_errors": "The search can miss a lower path or minimum. A second one, with other random starts and twice the effort, moved 5 of 58 random cases' barriers by over 0.1 eV: one down by 0.4 eV (53%), and four up by 8 to 14%. Another learned potential led DFT to a barrier over 0.1 eV lower in 2 of 27 (by 4 to 5%), and to such a deeper minimum in 1 of 28 (by 7% of its binding). Cells about twice as large moved 10 barriers by 0.05 eV on average (1.5% of their mean, but 45% of the smallest), and their binding energies by up to 7%, though the cases that depend most on the k-mesh weren't among them. In 4 cases VASP, on the same structures, differed by up to 0.02 eV in the barrier (at most 8%) and up to 0.13 eV in the binding energy (29% of that one).", "definitions": "A minimum counts if the guest has pulled none of the sheet's atoms from its place, or else only where no other was found. A landing is the lowest such one that an atom dropped from that side relaxed into, which can lie within the sheet, or at which the proposed paths stopped at over 0.5 Å from the middle on that side, if the way from there has the same top. A barrier is the path's top over that landing, so it leaves out the energy to get away again afterwards. The binding energy is the free atom's and the empty sheet's, less that of the deepest minimum that counts, which needn't lie on the path. A height is over the sheet's middle plane, as that lies about the atom. The solid metal is bcc V.", "empty_sheet": {"cell": "C72", "unstrained_lattice_constant_A": 2.455, "faces_are_alike": true, "widest_straight_channel_radius_to_the_nuclei_A": 1.42, "buckling_A": 0.02, "cell_moment_muB": {"r²SCAN+rVV10": 0.0, "HSE06+rVV10": 0.0, "rev-vdW-DF2": 0.0, "RPBE": 0.0}, "work_function_of_the_upper_face_eV": 4.26}, "free_atom_moment_muB": {"r²SCAN+rVV10": 5.0, "HSE06+rVV10": 5.0, "rev-vdW-DF2": 5.0, "RPBE": 5.0}, "outcome": "In r²SCAN+rVV10 the cell's moment is 5 μB at the upper landing and 1 at the top, so the barrier assumes that the spin changes freely on the way.", "energies": {"barrier_from_above_eV": {"r²SCAN+rVV10": 6.71, "HSE06+rVV10": 7.31, "rev-vdW-DF2": 6.17, "RPBE": 6.07}, "binding_energy_eV": {"r²SCAN+rVV10": 1.08, "HSE06+rVV10": 0.76, "rev-vdW-DF2": 1.26, "RPBE": 0.66}, "top_over_the_free_atom_eV": {"r²SCAN+rVV10": 5.63, "HSE06+rVV10": 6.55, "rev-vdW-DF2": 4.9, "RPBE": 5.41}, "deepest_minimum_over_the_solid_metal_eV": {"r²SCAN+rVV10": 3.83}, "top_over_the_solid_metal_eV": {"r²SCAN+rVV10": 10.54}}, "agreement": {"barrier_from_above": "The 4 functionals span 1.24 eV (18% of r²SCAN+rVV10's value), and agree on the sign.", "binding_energy": "The 4 functionals span 0.60 eV (56% of r²SCAN+rVV10's value), and agree on the sign.", "top_over_the_free_atom": "The 4 functionals span 1.65 eV (29% of r²SCAN+rVV10's value), and agree on the sign."}, "rates": {"about": "log₁₀ of the passages a second of an atom at the upper landing, by Arrhenius's law with an assumed, and not calculated, attempt frequency of 10¹³ per second. It leaves out getting away on the far side, and the atom's leaving by easier ways.", "at_100_C": {"r²SCAN+rVV10": -77.6, "HSE06+rVV10": -85.7, "rev-vdW-DF2": -70.3, "RPBE": -69.0, "spread_in_decades": 16.7}, "at_400_C": {"r²SCAN+rVV10": -37.2, "HSE06+rVV10": -41.7, "rev-vdW-DF2": -33.2, "RPBE": -32.4, "spread_in_decades": 9.3}}, "landing_from_above": {"height_A": 1.93, "nearest_neighbours_A": {"C": [2.3, 2.35, 2.36, 2.46, 2.47, 2.51]}, "guest_hirshfeld_moment_muB": 3.91, "guest_bader_charge_e": 0.59, "largest_move_of_a_sheet_atom_A": 0.03, "cell_moment_muB": {"r²SCAN+rVV10": 5.0, "HSE06+rVV10": 4.46, "rev-vdW-DF2": 4.99, "RPBE": 4.98}, "about_the_moments": "On the finer k-mesh r²SCAN+rVV10 gives the cell 4.5 μB, so these moments, and the splitting of any levels, come partly from the coarser one.", "work_function_of_the_upper_face_eV": 3.81}, "top_of_the_path": {"height_A": -0.24, "nearest_neighbours_A": {"C": [1.89, 1.9, 1.93, 1.99, 2.25, 2.33, 2.35, 2.36]}, "guest_hirshfeld_moment_muB": 1.32, "guest_bader_charge_e": 1.53, "sheet_bonds_opened": ["C–C from 1.42 to 2.96 Å", "C–C from 1.42 to 3.10 Å"], "largest_move_of_a_sheet_atom_A": 1.82, "cell_moment_muB": {"r²SCAN+rVV10": 1.0, "HSE06+rVV10": 1.0, "rev-vdW-DF2": 1.0, "RPBE": 1.0}, "work_function_of_the_upper_face_eV": 4.58, "energy_of_bending_the_sheet_alone_eV": 13.05}, "path": {"about": "From above to below, in r²SCAN+rVV10, without the finer mesh. Energies count from the landing from above, and the images' include the smearing's entropy.", "steps": [{"minimum_eV": 0.0, "height_A": 1.93, "nearest_neighbours_A": {"C": [2.3, 2.35, 2.36, 2.46, 2.47, 2.51]}}, {"hop": "climbed", "top_eV": 6.68, "images_height_A": [1.93, 2.02, 1.47, 1.25, -0.24, -1.39, -1.94, -2.06, -1.93], "images_eV": [0.0, 0.44, 4.79, 4.93, 6.68, 4.77, 0.39, 0.08, 0.0], "images_cell_moment_muB": [5.0, 5.0, 1.0, 1.0, 1.0, 3.0, 5.0, 5.0, 5.0]}, {"minimum_eV": 0.0, "height_A": -1.93, "nearest_neighbours_A": {"C": [2.3, 2.35, 2.36, 2.46, 2.47, 2.51]}}]}, "structures": {"about": "Cartesian positions in Å, from r²SCAN+rVV10, of the guest and of 24 of the sheet's atoms about its way.", "cell": [[14.728, 0.0, 0.0], [-7.364, 12.755, 0.0], [0.0, 0.0, 14.0]], "empty": ["C 0.00 1.42 0.00", "C 1.23 0.71 0.01", "C -1.23 3.54 0.00", "C 0.00 2.83 0.00", "C 2.45 -2.83 0.00", "C 1.23 -0.71 0.01", "C 2.45 -1.42 0.01", "C 2.45 1.42 0.01", "C 3.68 0.71 0.01", "C 1.23 3.54 0.00", "C 2.45 2.83 0.01", "C 3.68 -0.71 0.01", "C -3.68 0.71 0.00", "C -2.45 -2.83 0.00", "C -1.23 -3.54 0.00", "C -3.68 -0.71 0.00", "C -2.45 -1.42 0.00", "C -2.45 1.42 0.00", "C -1.23 0.71 0.00", "C -2.45 2.83 -0.01", "C 0.00 -2.83 0.01", "C 1.23 -3.54 0.00", "C -1.23 -0.71 0.00", "C 0.00 -1.42 0.01"], "landing_from_above": ["V 0.00 -0.18 1.92", "C 0.00 1.42 0.00", "C 1.24 0.71 -0.01", "C -1.23 3.55 0.00", "C 0.00 2.84 0.00", "C 2.46 -2.84 0.00", "C 1.24 -0.71 -0.02", "C 2.47 -1.42 0.00", "C 2.46 1.42 -0.01", "C 3.69 0.71 -0.01", "C 1.23 3.55 0.00", "C 2.46 2.84 0.00", "C 3.69 -0.71 0.00", "C -3.69 0.71 -0.01", "C -2.46 -2.84 0.00", "C -1.23 -3.55 0.00", "C -3.69 -0.71 0.00", "C -2.47 -1.42 0.00", "C -2.46 1.42 -0.01", "C -1.24 0.71 -0.01", "C -2.46 2.84 0.00", "C 0.00 -2.85 0.01", "C 1.23 -3.55 0.00", "C -1.24 -0.71 -0.02", "C 0.00 -1.42 -0.02"], "top_of_the_path": ["V 0.38 -0.77 0.14", "C 0.01 1.46 -0.55", "C 1.26 0.82 -0.42", "C -1.24 3.57 -0.38", "C -0.01 2.87 -0.41", "C 2.49 -2.90 0.45", "C 1.49 -1.19 1.74", "C 2.51 -1.50 0.77", "C 2.45 1.46 -0.14", "C 3.66 0.71 0.15", "C 1.22 3.57 -0.29", "C 2.46 2.87 -0.18", "C 3.67 -0.69 0.39", "C -3.71 0.73 -0.32", "C -2.44 -2.81 0.06", "C -1.23 -3.51 0.33", "C -3.72 -0.69 -0.23", "C -2.49 -1.40 -0.26", "C -2.48 1.45 -0.43", "C -1.28 0.72 -0.60", "C -2.47 2.86 -0.38", "C 0.04 -2.91 0.73", "C 1.26 -3.61 0.45", "C -1.35 -0.69 -0.62", "C 0.30 -1.87 1.72"]}, "run_times": ["relaxation with r²SCAN+rVV10 in our DFT code (2 atoms): 4 s on 8 vCPUs (AMD EPYC).", "starting structures, relaxed by the learned potential PET-MAD-S 1.6 (72 atoms): 62 s on 4 vCPUs (AMD EPYC).", "r²SCAN+rVV10 relaxations in our DFT code, with searches for lower electronic states, 6 runs (72 to 73 atoms): 69 to 357 s each on 16 vCPUs (AMD EPYC).", "a search for resting places and paths, by the learned potential PET-MAD-S 1.6 (73 atoms): 762 s on 8 vCPUs (AMD EPYC).", "r²SCAN+rVV10 climbing elastic band in our DFT code, with a search for lower electronic states at its top (73 atoms): 1,919 s on 16 vCPUs (AMD EPYC).", "single points in our DFT code, with searches for lower electronic states, by r²SCAN+rVV10, rev-vdW-DF2, RPBE, 4 runs (1 to 73 atoms): 229 to 539 s each on 16 vCPUs (AMD EPYC, Intel Xeon).", "HSE06+rVV10 single point in our DFT code, started from r²SCAN+rVV10's, with searches for lower electronic states, 3 runs (1 to 73 atoms): 19 to 39 s each on one H200.", "single points in our DFT code, with searches for lower electronic states, by r²SCAN+rVV10 (72 atoms): 197 s on 16 vCPUs (AMD EPYC).", "HSE06+rVV10 single point in our DFT code, started from r²SCAN+rVV10's, with searches for lower electronic states (72 atoms): 30 s on one H100.", "r²SCAN+rVV10 relaxation of the solid metal in our DFT code (1 atoms): 21 s on 8 vCPUs (AMD EPYC)."]}